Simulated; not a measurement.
{"formula": "Sc2ZrZn3", "space_group": "P-3m1", "property": "electric field gradients and quadrupole couplings", "method": {"name": "r²SCAN", "program": "dft", "known_error": "In our tests on 74 crystals, none a known magnet or with a U, 83 quadrupole couplings lay typically 10% from the measured ones, but small ones can be far off, and in four salts with nearly degenerate d orbitals Fe's Mössbauer splittings were mostly 1.6 to 3 times too large."}, "notes": ["The gradients are for atoms at rest. Vzz is the tensor's principal value of largest size. A coupling is the size of eQVzz/h, for the isotope's tabulated quadrupole moment Q (Stone, IAEA, INDC(NDS)-0833, 2021). A site's number counts its element's sites in the structure's order.", "The gradients are those of the magnetic state, whose order, uneven filling of the orbitals or slight distortion can give a site a gradient or an asymmetry that the structure's symmetry forbids. Where it makes a site's atoms differ, the largest is given. An NQR line leaves out the hyperfine field of that order, which would split it."], "caution": "Some of these results are doubtful; see the notes after them.", "structure": {"cell": {"a": 4.701, "c": 5.779}, "sites": [["Sc", "2d", "1/3", "2/3", 0.334], ["Zr", "1a", 0, 0, 0], ["Zn", "1b", 0, 0, 0.5], ["Zn", "2d", "1/3", "2/3", 0.8316]], "relaxed_in": "r²SCAN", "starting_structure": "a calculated one from the Alexandria database"}, "values": {"sites": {"Sc": {"Vzz_1e21_V_per_m2": 0.45, "asymmetry": 0.01, "Vzz_axis": "along c (towards a neighbouring Zn)", "isotope": "45Sc", "quadrupole_coupling_size_MHz": 2.39, "highest_NQR_line_MHz": 0.513}, "Zr": {"Vzz_1e21_V_per_m2": -2.85, "asymmetry": 0.05, "isotope": "91Zr", "quadrupole_coupling_size_MHz": 12.1, "highest_NQR_line_MHz": 3.64}, "Zn1": {"Vzz_1e21_V_per_m2": -2.01, "asymmetry": 0.08, "isotope": "67Zn", "quadrupole_coupling_size_MHz": 5.91, "highest_NQR_line_MHz": 1.77}, "Zn2": {"Vzz_1e21_V_per_m2": 0.79, "asymmetry": 0.04, "isotope": "67Zn", "quadrupole_coupling_size_MHz": 2.33, "highest_NQR_line_MHz": 0.7}}}, "ground_state": {"method": "r²SCAN", "program": "dft", "energy_above_hull_meV_per_atom": 17, "magnetic_order": "antiferromagnetic"}, "notes_on_the_results": {"notes": ["At Zr, Zn1 and Zn2, a coarser mesh of k-points may change the gradient by up to a quarter, or by 0.04 × 10²¹ V/m² where it is small.", "The remaining notes are on the crystal's structure and ground state.", "Another structure of this formula, one from Alexandria in space group P4/mmm, lies 10 meV per atom below the crystal.", "DFT often gives a metal weak moments that the real one lacks, so this one's may not be real.", "In its magnetic order, a distortion strains the crystal by up to 0.4%, which is averaged out in the structure that is given."]}, "run_times": {"this_property": ["r²SCAN single point with electric field gradients, 2 runs (12 atoms, spin-polarised): 23 s (432 k-points) and 41 s (864 k-points) on 16 vCPUs (AMD EPYC)."]}}